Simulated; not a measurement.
{"formula": "SrCo3O(PO4)3", "space_group": "P2_1/m", "property": "Bader charges", "method": {"name": "r²SCAN+U (U = 2.3 eV on Co), with Bader's analysis of the density", "program": "our DFT code", "known_error": "In our tests on over 100 crystals, our DFT code's and VASP's mean charges of an element differed by 0.01 e in the median, and by about 0.3 e at most, in perchlorates, where our DFT code's match a calculation with all the electrons."}, "notes": ["Sites are numbered by element in the order of the structure's list, and are given only where an element's atoms differ by 0.05 e or more.", "A Bader charge is not an oxidation state: in a salt it's usually smaller, and in an alloy it also counts how the atoms share the space.", "Our own script averages the atoms' charges, and gives any maximum of the density on a bond between two like atoms of a non-metal or metalloid to those atoms.", "The remaining notes are on the crystal's structure and ground state.", "In our tests on oxides, the gap in r²SCAN with a U missed measured ones by 0.5 eV on average, and was about as often too wide as too narrow.", "r²SCAN+U can choose the wrong magnetic order, or give one to a crystal that really has none."], "caution": "The crystal's structure or ground state is in some doubt; see the notes after the results.", "structure": {"cell": {"a": 7.339, "b": 6.358, "c": 10.309, "beta": 99.38}, "sites": [["Sr", "2e", 0.3172, 0.25, 0.7956], ["Co", "2a", 0, 0, 0], ["Co", "2e", 0.3448, 0.25, 0.1977], ["Co", "2e", 0.7895, 0.25, 0.439], ["P", "2e", 0.2174, 0.25, 0.4775], ["P", "2e", 0.6854, 0.25, 0.1096], ["P", "2e", 0.7481, 0.25, 0.7611], ["O", "2e", 0.0226, 0.25, 0.3929], ["O", "2e", 0.116, 0.25, 0.0852], ["O", "2e", 0.3585, 0.25, 0.3842], ["O", "2e", 0.4862, 0.25, 0.0378], ["O", "2e", 0.6555, 0.25, 0.2546], ["O", "2e", 0.7869, 0.25, 0.6196], ["O", "2e", 0.9358, 0.25, 0.8539], ["O", "4f", 0.2088, 0.5514, 0.9182], ["O", "4f", 0.2447, 0.0601, 0.5713], ["O", "4f", 0.3693, 0.5609, 0.2099]], "relaxed_in": "r²SCAN+U (U = 2.3 eV on Co)", "starting_structure": "a guess, made by putting other elements into a known structure and scaling its cell"}, "values": {"mean_charges_e": {"Sr": 1.7, "Co": 1.77, "P": 3.88, "O": -1.44}, "charges_of_unlike_sites_e": {"Co1": 1.65, "Co2": 1.82, "Co3": 1.85, "O1": -1.41, "O2": -0.98, "O3": -1.45, "O4": -1.48, "O5": -1.48, "O6": -1.46, "O7": -1.51, "O8": -1.46, "O9": -1.5, "O10": -1.5}, "mean_basin_volumes_Å3": {"Sr": 16.5, "Co": 8.2, "P": 2.8, "O": 14.4}}, "ground_state": {"method": "r²SCAN+U", "program": "our DFT code", "energy_above_hull_meV_per_atom": 49, "magnetic_order": "antiferromagnetic", "kind_of_order_is_decided_in_this_method": false}, "notes_on_the_results": {"notes": ["The remaining notes are on the crystal's structure and ground state.", "In its magnetic order, a distortion shifts atoms by up to 0.02 Å, which is averaged out in the structure that is given."]}, "run_times": {"this_property": ["Our DFT code, r²SCAN+U single point with Bader charges (80 atoms, 40 k-points, spin-polarised): 12 min on 16 vCPUs (AMD EPYC)."]}}